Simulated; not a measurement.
{"film": "amorphous In–Ga oxide (In:Ga = 1:2)", "defect": "one added H", "series": "Added H atoms in amorphous In–Ga oxide (In:Ga = 1:2), from site to site", "method": "Plane-wave PAW DFT in our DFT code, at the one k-point (¼, ¼, ¼) and at the film's own fixed lattice. r²SCAN found the structures, with the middle of a smooth cutoff at 330 eV in the searches and then at 540 eV. HSE06, DD-PBE0 and HISS are single points at those structures, at 510 eV. DD-PBE0 has 1/ε∞ = 0.284 of exact exchange, by the film's calculated ε∞, and HISS is a double range-separated hybrid. An even number of electrons was relaxed without spin, and then tested for a lower magnetic state in r²SCAN, but in the hybrids only at saddles with a narrow gap. \"HSE06, relaxed\" is no single point, but has each structure converged again in HSE06. At each charge DFT relaxed starting structures about the site, and for a full shell that stayed there a learned potential proposed more. The lowest form at the site was taken, which needn't be the lowest in the cell. Where hops were searched, it then settled, step by step, into any lower minimum that it reaches with its electrons kept, either over less than 0.2 eV or, if that minimum is no hop away, by a way no higher than its lowest hop. Values are for the settled form unless they say otherwise. H was searched throughout one sphere, of radius 3.5 Å about an O, so its forms lie at different places. At +1 it's a hydroxyl. At −1 it was searched as H⁻ on metal, and separately as a hydroxyl beside two electrons that metals trap within 4.2 Å of the H, and a level takes the lower of those in each method unless it says otherwise. That second search mostly began by drawing two metals together as the O between them made way. It had no learned potential, hops or settling, so how fast its form arises is unknown, and charge 0 wasn't started from it. A hop moves an O or H by over 1.5 Å to another site, or changes what an H is bonded to. It keeps any trapped electrons at every minimum and saddle on its way, and in r²SCAN has a barrier back of at least 0.15 eV. Its barrier is r²SCAN's highest saddle over the start, with no zero-point energy or correction for images. Where it has several, those within 0.1 eV of that one were tested too, and some lower ones, as where its prefactor is large. Its rate adds the waiting time over any of them that lengthens the wait by a quarter or more in some method. An untested one may still be the slowest. A rate is along that one way, and counts no time in any minimum but the start. A hop's end may fall further. A single hop may be undone, so these aren't the activation energies of diffusion. Climbing-image nudged elastic bands (NEBs) ran towards the likeliest neighbouring minima. A saddle was sought at each hump, and any that converged was relaxed down both sides, until saddles, or NEBs with no hump, joined the two ends, or a few rounds had run. The lowest hops found are given, with each sort of end in turn. Rates are from harmonic transition-state theory with quantum modes and no thermal expansion, times Skodje and Truhlar's tunnelling factor for a parabolic barrier. A prefactor is one saddle's rate divided by exp(−barrier/kT), so it includes the zero-point energy, which the barrier leaves out. Every method's rate has r²SCAN's prefactor, in which any other mode within 15 cm⁻¹ of zero counts as 15. The modes are the whole cell's, at the lower cutoff. Structures and charges are r²SCAN's. In, Ga and Zn count as bonded to O within 2.65, 2.35 and 2.5 Å, and to H within 2.45, 2.2 and 2.25. A bond to O is broken or made if it passes that by 0.15 Å on both sides. Coordinates are in Å from the O, the vacant site, the H or the middle of two H.", "film's_making": "The film is modelled by 8 cubic, periodic and stoichiometric cells of 180 atoms, with no surface and no hydrogen of their own. A learned potential cooled each from a melt, at 10 K/ps from 1,900 to 700 K, at no pressure. r²SCAN relaxed the cells to zero pressure, though a cube keeps a shear stress of about 1 GPa, and aged them: it put a vacancy (neutral, and +2) or a proton at each O, or a hydride beside each metal atom, relaxed, undid that and relaxed again, and kept any form that was over 0.04 eV lower with no O–O or metal–metal bond. A wider search can still find lower ones. A sputtered or ALD film isn't made so, and its structure may differ.", "known_errors": "At 34 sites r²SCAN's search was repeated with twice the effort and another seed. Of their 50 lowest barriers, 37 stayed within 0.05 eV. The rest moved by a median of 24%, and three several-fold, mostly as the defect began in another form. At the full cutoff and with opposite finite differences, 12 hops' r²SCAN prefactors moved by 0.08 of a decade (root mean square; 20%), but the harmonic approximation itself wasn't tested. Converged again in cells eight times as large, in r²SCAN at the lower cutoff, 61 barriers moved by 0.10 eV (root mean square; 12% of their mean), and most where the defect rearranges the film widely. Nine more had saddles whose filled level lay over r²SCAN's conduction edge or within 0.3 eV of it, and at least four of those ionised. Even with their electrons kept at the defect, the nine fell by 25% on average (17% in HSE06 at those structures), and two by over 75%. At the same structures, 31 r²SCAN barriers differed in VASP by 0.05 eV (root mean square; 6%). Against the RPA at the same structures, 36 barriers of defects with H were on average 12% lower in r²SCAN, and 7 to 8% in HSE06 and DD-PBE0, while HISS's scattered by 12%. For 24 of bare vacancies, the root mean square difference was 5% in HSE06 and DD-PBE0, 10% in r²SCAN and 14% in HISS. ", "lab_check": "We found no measurement of single hops in a film, or of H⁻'s, so only H⁺'s long-range diffusion was tested. For H⁺ in crystalline In₂O₃, HSE06's diffusivity at 450 °C was 6 times the measured one, within our bar of 30 times, but its activation energy was 44% (0.21 eV) too high, which misses our bar of 25%. In amorphous InGaZnO₄, HSE06's diffusivity (a geometric mean of eight cells) was off from four measured ones by a factor of 12 (from the logarithms' root mean square), within the bar of 30, being about 12 times too low at 100 °C and 19 times too high at 400. Its activation energy was 54% (0.44 eV) over the slope through those four, which misses the bar of 25%, and the other methods' were 46 to 68% over. The search was widened after the first comparison, in which HSE06 had a factor of 14 and 61%. The four are from one study, by way of a later paper's figure, of films rich in H whose ratio we took to be 1:1:1, and don't lie on one line: deuterium's slope up to 200 °C is 0.89 eV, and H's from 300 °C is 1.29. In crystalline ZnO, where we set no bar as measured slopes disagree, HSE06's diffusivity at 300 °C was about 85 times two measured ones, which traps may lower. Models of films' anneals and transistors' drift that were built on like calculations have missed their tests against measurements.", "cell": {"atoms": "In24 Ga48 O108", "side_Å": 13.04, "film's_density_g/cm³": 5.82}, "site": "cell 5, site 92, an O that was chosen at random, apart from its cell's others", "charges": [{"charge": "+1", "start": {"hydrogen_is": "a hydroxyl", "hydrogen": [{"nearest_O_Å": 1.007, "next_O_Å": 1.53, "between_those_O_Å": 2.53, "nearest_O's_metals": "Ga at 2.09 Å (5 O), In at 2.23 Å (5 O), In at 2.35 Å (6 O)", "Bader_charge_e": 0.6}]}, "search": "16 relaxations at neighbouring places, 38 NEBs and 42 saddles", "hops": [{"hop": "the proton moves to another O", "saddles_on_the_way": 2, "H_moves_Å": [3.14], "film's_change": {"furthest_move": "O by 0.31 Å"}, "saddle": {"its_unstable_mode_moves_most": "H", "hydrogen": [{"nearest_O_Å": 1.185, "next_O_Å": 1.26, "between_those_O_Å": 2.3, "nearest_O's_metals": "Ga at 2.03 Å (6 O), In at 2.10 Å (5 O), In at 2.28 Å (6 O)", "Bader_charge_e": 0.57}], "atoms_within_3.5_Å_of_the_moving_H_xyz": "H 0.00 0.00 0.00; O -0.65 -0.99 -0.09; O 0.20 1.07 -0.64; Ga 0.41 -0.65 -1.78; In -1.98 0.85 0.06; O 2.00 -0.99 -0.72; O -1.29 0.99 2.06; Ga 0.33 0.46 2.64; O 1.86 1.07 1.68; In -0.05 -2.63 1.08; O 0.63 -1.29 2.54; In 1.54 2.54 0.16; O -0.44 0.33 -3.29; In 3.18 -0.46 0.94; O -0.53 -2.08 -2.66; O -2.72 0.97 -1.90", "imaginary_wavenumber_cm⁻¹": 1128}, "end": {"hydrogen_is": "a hydroxyl", "hydrogen": [{"nearest_O_Å": 0.969, "next_O_Å": 2.2, "between_those_O_Å": 2.78, "nearest_O's_metals": "Ga at 2.10 Å (6 O), In at 2.16 Å (5 O), In at 2.34 Å (6 O)", "Bader_charge_e": 0.56}]}, "end_over_the_start_eV": {"r²SCAN": 0.74, "HSE06": 0.74, "DD-PBE0": 0.74, "HISS": 0.77, "HSE06, relaxed": 0.74}, "barrier_eV": {"r²SCAN": 1.17, "HSE06": 1.18, "DD-PBE0": 1.2, "HISS": 1.29, "HSE06, relaxed": 1.18}, "barrier's_range_across_methods": {"eV": 0.12, "percent_of_their_mean": 10}, "repeats": [{"method": "r²SCAN in VASP 6.6.1, with its usual PAW potentials (In_d, Ga_d, Zn, O and H), at 600 eV and at the same k-point and structures. Where a filled level lies within 0.5 eV of the conduction edge, the lower of a singlet and a triplet is taken. A charged cell's PBEsol start warns of BRMIX, as it begins from neutral atoms.", "barrier_eV": 1.15}], "zero-point_change_eV": -0.11, "rates": {"100 °C": {"prefactor_THz": 290.0, "log10_of_the_rate_per_second": {"r²SCAN": -1.3, "HSE06": -1.5, "DD-PBE0": -1.8, "HISS": -3.0, "HSE06, relaxed": -1.5}, "range_in_decades": 1.7, "H's_rate_over_D's": 4.6}, "250 °C": {"prefactor_THz": 86.0, "log10_of_the_rate_per_second": {"r²SCAN": 2.7, "HSE06": 2.5, "DD-PBE0": 2.3, "HISS": 1.5, "HSE06, relaxed": 2.5}, "range_in_decades": 1.2, "H's_rate_over_D's": 2.7}, "400 °C": {"prefactor_THz": 49.0, "log10_of_the_rate_per_second": {"r²SCAN": 5.0, "HSE06": 4.8, "DD-PBE0": 4.7, "HISS": 4.0, "HSE06, relaxed": 4.8}, "range_in_decades": 0.9, "H's_rate_over_D's": 2.2}}}, {"hop": "the proton moves to another O", "saddles_on_the_way": 3, "at_the_highest": "H turns on its O", "H_moves_Å": [4.97], "film's_change": {"furthest_move": "O by 0.73 Å", "move_over_0.5_Å": "1 O", "bonds_broken": "1 Ga–O", "bonds_made": "1 In–O and 2 Ga–O"}, "saddle": {"its_unstable_mode_moves_most": "H", "hydrogen": [{"nearest_O_Å": 0.97, "next_O_Å": 1.94, "between_those_O_Å": 2.75, "nearest_O's_metals": "Ga at 2.01 Å (6 O), In at 2.09 Å (5 O)", "Bader_charge_e": 0.58}], "atoms_within_3.5_Å_of_the_moving_H_xyz": "H 0.00 0.00 0.00; O 0.77 0.49 -0.33; O -1.94 0.11 -0.03; Ga -1.20 0.76 -1.67; In -1.54 -1.42 1.35; In 2.03 0.92 1.28; Ga 2.09 0.30 -1.83; O -0.76 -0.05 2.73; O -1.24 2.51 -0.87; O 0.46 0.53 -2.93; O 0.51 2.34 1.84; O 0.31 -2.25 2.06; O -1.79 -2.77 -0.23; O 3.30 -0.06 -0.32; O -2.02 -0.79 -2.55; O 1.89 -1.56 -2.30; Ga -0.99 1.69 2.82", "imaginary_wavenumber_cm⁻¹": 418}, "end": {"hydrogen_is": "a hydroxyl", "hydrogen": [{"nearest_O_Å": 0.973, "next_O_Å": 2.25, "between_those_O_Å": 3.0, "nearest_O's_metals": "Ga at 2.12 Å (6 O), In at 2.19 Å (5 O), In at 2.48 Å (6 O)", "Bader_charge_e": 0.6}]}, "end_over_the_start_eV": {"r²SCAN": 0.48, "HSE06": 0.63, "DD-PBE0": 0.69, "HISS": 0.91, "HSE06, relaxed": 0.64}, "barrier_eV": {"r²SCAN": 1.27, "HSE06": 1.31, "DD-PBE0": 1.33, "HISS": 1.47, "HSE06, relaxed": 1.31}, "barrier's_range_across_methods": {"eV": 0.2, "percent_of_their_mean": 15}, "zero-point_change_eV": -0.07, "rates": {"100 °C": {"prefactor_THz": 420.0, "log10_of_the_rate_per_second": {"r²SCAN": -2.5, "HSE06": -3.0, "DD-PBE0": -3.4, "HISS": -5.2, "HSE06, relaxed": -3.1}, "range_in_decades": 2.7, "H's_rate_over_D's": 1.4}, "250 °C": {"prefactor_THz": 340.0, "log10_of_the_rate_per_second": {"r²SCAN": 2.3, "HSE06": 2.0, "DD-PBE0": 1.7, "HISS": 0.4, "HSE06, relaxed": 1.9}, "range_in_decades": 1.9, "H's_rate_over_D's": 1.3}, "400 °C": {"prefactor_THz": 320.0, "log10_of_the_rate_per_second": {"r²SCAN": 5.0, "HSE06": 4.7, "DD-PBE0": 4.5, "HISS": 3.5, "HSE06, relaxed": 4.7}, "range_in_decades": 1.5, "H's_rate_over_D's": 1.3}}}, {"hop": "the proton moves to another O", "saddles_on_the_way": 2, "H_moves_Å": [3.14], "film's_change": {"furthest_move": "O by 0.41 Å", "bonds_broken": "1 In–O", "bonds_made": "1 Ga–O"}, "saddle": {"its_unstable_mode_moves_most": "H", "hydrogen": [{"nearest_O_Å": 1.188, "next_O_Å": 1.27, "between_those_O_Å": 2.43, "nearest_O's_metals": "In at 2.14 Å (5 O), In at 2.35 Å (6 O), In at 2.41 Å (6 O), In at 2.57 Å (6 O)", "Bader_charge_e": 0.61}], "atoms_within_3.5_Å_of_the_moving_H_xyz": "H 0.00 0.00 0.00; O -0.34 -0.16 1.13; O 0.66 0.39 -1.01; In 1.18 1.83 0.53; O -0.24 -2.16 -1.23; In 0.60 -2.34 0.72; Ga 1.02 -1.12 -2.25; In -0.92 1.27 -2.26; O -0.36 2.78 -0.71; O 2.47 -1.63 -0.40; In -2.07 0.21 2.33; O 2.59 0.75 1.67; In 1.05 0.10 3.00; O 0.52 2.24 2.49; O -0.26 -0.31 -3.38", "imaginary_wavenumber_cm⁻¹": 940}, "end": {"hydrogen_is": "a hydroxyl", "hydrogen": [{"nearest_O_Å": 0.991, "next_O_Å": 1.81, "between_those_O_Å": 2.75, "nearest_O's_metals": "In at 2.16 Å (5 O), In at 2.30 Å (6 O), In at 2.54 Å (6 O)", "Bader_charge_e": 0.61}]}, "end_over_the_start_eV": {"r²SCAN": 0.64, "HSE06": 0.65, "DD-PBE0": 0.68, "HISS": 0.76, "HSE06, relaxed": 0.65}, "barrier_eV": {"r²SCAN": 1.32, "HSE06": 1.27, "DD-PBE0": 1.29, "HISS": 1.32, "HSE06, relaxed": 1.28}, "barrier's_range_across_methods": {"eV": 0.05, "percent_of_their_mean": 4}, "zero-point_change_eV": -0.12, "rates": {"100 °C": {"prefactor_THz": 730.0, "log10_of_the_rate_per_second": {"r²SCAN": -3.0, "HSE06": -2.3, "DD-PBE0": -2.5, "HISS": -3.0, "HSE06, relaxed": -2.4}, "range_in_decades": 0.7, "H's_rate_over_D's": 4.4}, "250 °C": {"prefactor_THz": 230.0, "log10_of_the_rate_per_second": {"r²SCAN": 1.7, "HSE06": 2.1, "DD-PBE0": 2.0, "HISS": 1.6, "HSE06, relaxed": 2.0}, "range_in_decades": 0.5, "H's_rate_over_D's": 2.8}, "400 °C": {"prefactor_THz": 140.0, "log10_of_the_rate_per_second": {"r²SCAN": 4.2, "HSE06": 4.6, "DD-PBE0": 4.5, "HISS": 4.2, "HSE06, relaxed": 4.6}, "range_in_decades": 0.4, "H's_rate_over_D's": 2.2}}}]}, {"charge": "−1", "start": {"hydrogen_is": "H on metal", "hydrogen": [{"nearest_O_Å": 2.42, "its_metals": "Ga at 1.56 Å (4 O)", "Bader_charge_e": -0.44}]}, "search": "22 relaxations at neighbouring places, 17 NEBs and 25 saddles", "ionising": "It can give electrons to the conduction band, as it becomes a hydroxyl. In r²SCAN the lowest such way found has its top 1.40 eV over the start. That is only an upper bound, and has no rate, since the band lies well over its true edge at this k-point.", "hops": [{"hop": "H moves among the metals", "saddles_on_the_way": 2, "at_the_highest": "a rearrangement on the way", "H_moves_Å": [2.24], "film's_change": {"furthest_move": "Ga by 1.18 Å", "move_over_0.5_Å": "1 Ga and 2 O", "bonds_broken": "1 Ga–O", "bonds_made": "1 In–O and 1 Ga–O"}, "saddle": {"its_unstable_mode_moves_most": "Ga", "hydrogen": [{"nearest_O_Å": 2.403, "its_metals": "Ga at 1.57 Å (3 O)", "Bader_charge_e": -0.43}], "moving_O's_metals": "Ga at 1.86 Å (5 O), In at 2.14 Å (5 O)", "atoms_within_3.5_Å_of_the_moving_O_xyz": "O 0.00 0.00 0.00; Ga -0.92 1.61 -0.12; In 0.87 0.13 1.95; Ga -1.73 -1.65 0.01; Ga 1.95 -0.08 -1.60; O -0.24 2.02 1.91; O -0.52 -2.59 -0.93; O -1.40 -1.95 1.80; O 0.66 -0.01 -3.00; O -1.81 1.55 -1.97; O 0.04 3.15 -0.55; O -3.12 -0.48 -0.58; O 2.25 1.77 -1.54; O 2.00 -1.96 -1.78; O 2.55 1.56 1.50; O -2.64 2.10 0.38; O 2.62 -1.03 2.05", "imaginary_wavenumber_cm⁻¹": 141}, "end": {"hydrogen_is": "H on metal", "hydrogen": [{"nearest_O_Å": 2.344, "its_metals": "Ga at 1.64 Å (4 O), Ga at 1.87 Å (4 O)", "Bader_charge_e": -0.48}]}, "end_over_the_start_eV": {"r²SCAN": 0.65, "HSE06": 0.69, "DD-PBE0": 0.72, "HISS": 0.87, "HSE06, relaxed": 0.69}, "barrier_eV": {"r²SCAN": 0.86, "HSE06": 0.93, "DD-PBE0": 0.96, "HISS": 1.08, "HSE06, relaxed": 0.92}, "barrier's_range_across_methods": {"eV": 0.22, "percent_of_their_mean": 23}, "repeats": [{"method": "r²SCAN in VASP 6.6.1, with its usual PAW potentials (In_d, Ga_d, Zn, O and H), at 600 eV and at the same k-point and structures. Where a filled level lies within 0.5 eV of the conduction edge, the lower of a singlet and a triplet is taken. A charged cell's PBEsol start warns of BRMIX, as it begins from neutral atoms.", "barrier_eV": 0.82}], "zero-point_change_eV": -0.05, "rates": {"100 °C": {"prefactor_THz": 41.0, "log10_of_the_rate_per_second": {"r²SCAN": 2.0, "HSE06": 1.1, "DD-PBE0": 0.6, "HISS": -0.9, "HSE06, relaxed": 1.2}, "range_in_decades": 2.9, "H's_rate_over_D's": 1.0}, "250 °C": {"prefactor_THz": 34.0, "log10_of_the_rate_per_second": {"r²SCAN": 5.2, "HSE06": 4.6, "DD-PBE0": 4.2, "HISS": 3.1, "HSE06, relaxed": 4.6}, "range_in_decades": 2.1, "H's_rate_over_D's": 1.0}, "400 °C": {"prefactor_THz": 31.0, "log10_of_the_rate_per_second": {"r²SCAN": 7.0, "HSE06": 6.6, "DD-PBE0": 6.3, "HISS": 5.4, "HSE06, relaxed": 6.6}, "range_in_decades": 1.6, "H's_rate_over_D's": 1.0}}}, {"hop": "H moves among the metals", "saddles_on_the_way": 2, "H_moves_Å": [2.63], "film's_change": {"furthest_move": "Ga by 1.12 Å", "move_over_0.5_Å": "1 Ga and 3 O", "bonds_broken": "1 Ga–O", "bonds_made": "1 Ga–O"}, "saddle": {"its_unstable_mode_moves_most": "H", "hydrogen": [{"nearest_O_Å": 2.422, "its_metals": "Ga at 1.59 Å (4 O)", "Bader_charge_e": -0.42}], "atoms_within_3.5_Å_of_the_moving_H_xyz": "H 0.00 0.00 0.00; Ga -1.41 0.73 -0.05; O 1.22 -2.09 0.13; O -0.83 1.53 -1.71; O -1.54 -0.27 1.87; Ga -0.24 -2.46 -0.96; Ga 0.11 -0.38 2.68; O 2.17 0.20 -2.02; O 1.83 2.34 0.19; O -1.98 -2.21 -0.45; In 1.18 2.13 -1.82; O -1.68 2.47 0.73; O 0.42 1.50 2.74; O -3.07 0.34 -0.84; O -0.07 -1.88 -2.70; In 3.00 -1.19 -0.71", "imaginary_wavenumber_cm⁻¹": 46}, "end": {"hydrogen_is": "H on metal", "hydrogen": [{"nearest_O_Å": 2.345, "its_metals": "Ga at 1.70 Å (4 O), Ga at 1.73 Å (4 O)", "Bader_charge_e": -0.47}]}, "end_over_the_start_eV": {"r²SCAN": 1.06, "HSE06": 1.11, "DD-PBE0": 1.15, "HISS": 1.3, "HSE06, relaxed": 1.11}, "barrier_eV": {"r²SCAN": 1.31, "HSE06": 1.38, "DD-PBE0": 1.42, "HISS": 1.6, "HSE06, relaxed": 1.38}, "barrier's_range_across_methods": {"eV": 0.29, "percent_of_their_mean": 20}, "zero-point_change_eV": -0.07, "other_saddles_that_slow_it": [{"over_r²SCAN's_highest_eV": {"r²SCAN": -0.05, "HSE06": -0.01, "DD-PBE0": 0.01, "HISS": 0.06}, "imaginary_wavenumber_cm⁻¹": 103, "zero-point_change_eV": -0.06, "prefactor_THz": {"100 °C": 27.0, "250 °C": 20.0, "400 °C": 17.0}}], "rates": {"100 °C": {"prefactor_THz": 510.0, "log10_of_the_rate_per_second": {"r²SCAN": -3.7, "HSE06": -5.1, "DD-PBE0": -5.9, "HISS": -9.0, "HSE06, relaxed": -5.1}, "range_in_decades": 5.3, "H's_rate_over_D's": 1.0}, "250 °C": {"prefactor_THz": 380.0, "log10_of_the_rate_per_second": {"r²SCAN": 1.1, "HSE06": 0.1, "DD-PBE0": -0.5, "HISS": -2.7, "HSE06, relaxed": 0.1}, "range_in_decades": 3.8, "H's_rate_over_D's": 1.0}, "400 °C": {"prefactor_THz": 340.0, "log10_of_the_rate_per_second": {"r²SCAN": 3.7, "HSE06": 3.0, "DD-PBE0": 2.5, "HISS": 0.8, "HSE06, relaxed": 3.0}, "range_in_decades": 3.0, "H's_rate_over_D's": 1.0}}, "notes": ["Its rates, and H's over D's (in r²SCAN), count the other saddle given too, while the barrier and the prefactor beside them are those of r²SCAN's highest alone. A height over it is from single points at both saddles, as the search left them, with spin tested only at a narrow gap. Relaxed HSE06 takes HSE06's."]}]}], "note_on_the_runs": "A run of rough relaxations has up to four, with the time of all and the steps of the longest.", "run_times": ["rough r²SCAN relaxations of a search, in our DFT code, 10 runs (181 atoms): 180 to 1,038 s each on 4 vCPUs (AMD EPYC, Intel Xeon).", "rough r²SCAN bands, with their saddles and descents, in our DFT code, 30 runs (181 atoms): 220 to 6,875 s each on 8 vCPUs (AMD EPYC, Intel Xeon).", "rough r²SCAN bands, with their saddles and descents, in our DFT code, 25 runs (181 atoms): 273 to 4,010 s each on 4 vCPUs (AMD EPYC, Intel Xeon).", "r²SCAN saddle search and single point, in our DFT code, 6 runs (181 atoms): 218 to 526 s each on 8 vCPUs (AMD EPYC, Intel Xeon).", "single points in HSE06, DD-PBE0, HISS, with the search for lower states, in our DFT code, 10 runs (181 atoms): 44 to 84 s each on one H100.", "HSE06 saddle search and single point, in our DFT code, 5 runs (181 atoms): 33 to 52 s each on one H100.", "r²SCAN relaxation and single point, in our DFT code, 5 runs (181 atoms): 178 to 409 s each on 8 vCPUs (AMD EPYC, Intel Xeon).", "HSE06 relaxation and single point, in our DFT code, 5 runs (181 atoms): 25 to 38 s each on one H100.", "the whole cell's rough r²SCAN force constants, by finite differences, in our DFT code, 8 runs (181 atoms): 213 to 278 s each on one H100.", "single points in r²SCAN, HSE06, DD-PBE0, HISS, with the search for lower states, in our DFT code, 2 runs (181 atoms): 45 to 51 s each on one H100."]}